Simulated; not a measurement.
{"formula": "Cu6Hg3As4S12", "space_group": "R3", "property": "point defect", "of": {"defect": "La on Hg's site"}, "method": {"name": "HSE06 supercell at one k-point, with the atoms held where r²SCAN left them after a search in PBEsol, and corrected for its size", "program": "VASP 6.6.1, with our DFT code for the band gap and the permittivities, our DFT code for the step to the valence-band top, and pydefect 0.10.1 for the correction", "known_error": "Twenty donors' levels were 0.13 eV from measured ones on average, but the eight deeper than 0.1 eV were 0.3 off and the worst 1.2. Any check of this hybrid's levels against measurement, here or in the notes, used r²SCAN's step from the supercell's highest filled level to the valence-band top. None was repeated with the hybrid's own step, which is used here. That step is calculated in our DFT code, and is taken to be the same in VASP."}, "notes": ["Where La has a partly filled d or f shell, its levels are less sure, since its structures and spins come from semilocal functionals, and a hybrid too can misplace such a shell.", "This La has its usual valence at a charge of +1, so at −1 the last electrons may be trapped on the host's atoms beside it. Only the nearest neighbours are listed, so longer bonds may be left out.", "The remaining notes are on the crystal's structure and ground state.", "r²SCAN puts Cu's and Ag's filled d levels too high, so such a compound's gap is typically 0.6 to 1.1 eV too narrow, and can close."], "caution": "Some of these results are doubtful; see the notes after them.", "structure": {"cell": {"a": 13.78, "c": 9.332}, "sites": [["Cu", "9b", 0.0347, 0.5964, 0], ["Cu", "9b", 0.0515, 0.1551, 0.6728], ["Hg", "9b", 0.109, 0.3638, 0.9971], ["As", "3a", 0, 0, 0.3093], ["As", "9b", 0.1698, 0.1164, 0.9906], ["S", "9b", 0.0386, 0.6099, 0.754], ["S", "9b", 0.0588, 0.1665, 0.4266], ["S", "9b", 0.11, 0.3448, 0.7197], ["S", "9b", 0.1933, 0.1295, 0.7486]], "relaxed_in": "r²SCAN", "starting_structure": "a measured one from the Crystallography Open Database"}, "values": {"host_band_gap_eV": 1.25, "stable_charges": [1, -1], "transition_levels": [{"charges": "+1/-1", "above_valence_band_eV": null, "below_conduction_band_eV": null}]}, "ground_state": {"method": "r²SCAN", "program": "our DFT code", "energy_above_hull_meV_per_atom": 29, "magnetic_order": "none"}, "notes_on_the_results": {"notes": ["Charges from +1 to −1 were calculated, in a supercell of 50 atoms whose images lie 10.1 Å apart. There, at one mean-value k-point, away from Γ, VASP relaxed eleven defect structures with PBEsol, and then, with r²SCAN, the best at each charge that the defect held. A relaxation stops, often at its first step in the second functional, once it is predicted to gain under 4 meV more in the first or 8 meV in the second, and that gain is counted. One that runs out of steps may have up to 50 meV left. The size correction (after Kumagai and Oba) uses a static permittivity of 15.3 to 15.5 by axis, from our DFT code's perturbation theory with r²SCAN. That functional gives this crystal a direct gap of only 0.53 eV, so the permittivity is a rough one, from a coarse k-mesh that avoids the points of high symmetry.", "VASP then ran HSE06 on four of the defect's structures and on the perfect cell, with the atoms held. Those are the states that were stable in r²SCAN or might become so, with any other spin that lay lowest in PBEsol but that neither of the two could hold, and the hybrid hasn't tested any other charge. The valence-band top is the perfect cell's highest level, moved by HSE06's own step from its k-point to the true top, and the gap of 1.2 eV is HSE06's by our DFT code. These values leave out spin–orbit coupling, which hardly changes the ground state's gap. The step from the perfect cell's highest filled level to the valence-band top is 0.28 eV, by two HSE06 runs in our DFT code on r²SCAN's structures: the perfect supercell at its one k-point, and the crystal's own cell on a k-mesh. Having only one k-point shifts that level, usually downwards through the exact exchange, and counting the step from it cancels that error.", "As the Fermi level rises through the gap, the defect's charge goes from +1 to −1.", "At a charge of +1, it has 4 S at 2.69 to 3.07 Å and 1 Cu at 3.27 Å, where Hg had 4 S at 2.54 to 2.60 Å, and lies 0.9 Å off the site. At a charge of −1, it has 5 S at 2.66 to 3.18 Å and 2 Cu at 3.17 to 3.22 Å, where Hg had 4 S at 2.54 to 2.60 Å, and lies 0.8 Å off the site, and one As atom has moved 0.7 Å away from the defect's site.", "At one or more charges, the potentials at the distant atoms, on which the correction for the supercell's size is aligned, disagree among themselves. So that correction is unusually uncertain there, and the values that it's likeliest to spoil aren't given."]}, "run_times": {"this_property": ["Our DFT code, HSE06 single point with band energies (25 atoms, 28 k-points, bands at 2 k-points): 4.8 min on 16 vCPUs (AMD EPYC).", "Our DFT code, r²SCAN single point with band energies (25 atoms, 54 k-points, bands at 4 k-points): 15 s on 16 vCPUs (AMD EPYC).", "Our DFT code, r²SCAN DFPT permittivity and Born charges with their ground state (25 atoms, 3×3×3 k-mesh): 11 min on 16 vCPUs (AMD EPYC).", "Our DFT code, r²SCAN DFPT Γ-point phonons with their ground state (25 atoms, 3×3×3 k-mesh): 2.9 min on 16 vCPUs (AMD EPYC).", "pydefect, finite-size charge corrections, 20 runs: 2 to 4 s each on 4 vCPUs, summing to 55 s.", "Our DFT code, HSE06 single point of the perfect supercell for the step to the valence-band top (50 atoms, 1 k-point): 24 s on 16 vCPUs (Intel Xeon).", "Our DFT code, HSE06 single point with band edges for the step to the valence-band top (25 atoms, 64 k-points): 1.9 min on 16 vCPUs (Intel Xeon).", "Its runs, timed or not, include those on the perfect crystal, and the semilocal search for the defect's structures."]}}